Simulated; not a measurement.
{"formula": "Ba2SrCaAu", "space_group": "P4/mmm", "property": "plasma frequency and Fermi velocity", "method": {"name": "r²SCAN", "program": "The DFT code and BoltzTraP2 26.3.1", "known_error": "In our tests on 28 metals, its plasma frequencies missed the measured ones by 13% in the median and were mostly too high, most of all in the magnets Fe and FeSn, at 1.7 and 2.6 times the measured."}, "notes": ["BoltzTraP2 interpolated the bands from 548 irreducible k-points. The sums over the Fermi surface are at 300 K, without spin–orbit coupling. The plasma frequency is Drude's, unscreened. All electrons are taken to have one mean free path λ, which isn't calculated. Correlations that make electrons heavier are left out."], "structure": {"cell": {"a": 6.466, "c": 5.96}, "sites": [["Ba", "2e", 0, 0.5, 0.5], ["Sr", "1a", 0, 0, 0], ["Ca", "1c", 0.5, 0.5, 0], ["Au", "1d", 0.5, 0.5, 0.5]], "relaxed_in": "r²SCAN", "starting_structure": "a calculated one from the Alexandria database"}, "values": {"plasma_frequency_eV": 2.38, "rms_fermi_velocity_1e5_m_per_s": 3.91, "resistivity_times_mean_free_path_1e-16_ohm_m2": 36.3, "lowest_plasma_frequency_eV": 2.2, "highest_plasma_frequency_eV": 2.47, "resistivity_times_mean_free_path_along_best_axis_1e-16_ohm_m2": 34.4, "resistivity_times_mean_free_path_along_worst_axis_1e-16_ohm_m2": 40.9}, "ground_state": {"method": "r²SCAN", "program": "dft", "energy_above_hull_meV_per_atom": 47, "magnetic_order": "none"}, "notes_on_the_results": {"notes": ["The plasma frequency is 2.47 eV in the ab plane and 2.20 along c, with a root mean square of 2.38. On their own k-mesh, these sums have 0.71 states per eV and atom at the Fermi level.", "The resistivity times λ is 34.4 × 10⁻¹⁶ Ω m² in the ab plane and 40.9 along c, with a harmonic mean of 36.3."]}, "run_times": {"this_property": ["r²SCAN single point with band energies, 2 runs (5 atoms, 180 k-points): 18 s (bands at 42 k-points) and 18 s (bands at 90 k-points) on 4 vCPUs (AMD EPYC).", "r²SCAN single point with band energies, 5 runs (5 atoms, 180 k-points): from 9 s (bands at 216 k-points) to 13 s (bands at 548 k-points) on 16 vCPUs (AMD EPYC), summing to 55 s.", "BoltzTraP2, band interpolation and Boltzmann transport, 4 runs (5 atoms, 5 bands): from 3 s (42 irreducible k-points) to 5 s (548 irreducible k-points) on 4 vCPUs (AMD EPYC), summing to 16 s.", "Together these used 18 vCPU-minutes."]}}